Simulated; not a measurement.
{"material": "amorphous Ti₄₆Ge₃₃Ta₂₁ oxide", "nominal_atomic_percent": {"Ge": 10.63, "O": 67.79, "Ta": 6.76, "Ti": 14.81}, "how_its_cells_were_made": "The learned potential PET-MAD-S 1.6 cooled 6 melts of about 100 atoms (starting temperature 3100 to 4200 K) at 67 to 92 K/ps, with its pressure corrected to DFT's, to 45% of their starting temperature, and then to 300 K in a few ps. VASP, in r²SCAN+rVV10 without spin, then relaxed each glass's atoms and volume at 0 K. Springs kept the hot anions from pairing. So fast a quench leaves more disorder than a real glass has, and the composition may really crystallise or unmix.", "cell": "Number 4 of 6. One cell's values scatter about the glass's.", "atoms_in_the_cell": {"Ge": 11, "O": 67, "Ta": 6, "Ti": 15}, "structure": {"method": "A learned potential's quench, last relaxed in r²SCAN+rVV10 by our DFT code.", "cubic_cell_side_angstrom": 10.964, "positions_angstrom": {"Ge": [[2.73, 1.72, 3.29], [9.07, 4.5, 8.94], [7.18, 10.34, 5.24], [6.61, 5.37, 8.71], [5.36, 6.42, 6.06], [5.27, 7.06, 0.4], [2.3, 7.05, 8.63], [2.75, 7.35, 2.28], [6.71, 6.39, 3.02], [0.07, 7.59, 10.75], [8.0, 10.4, 8.36]], "O": [[3.41, 8.43, 8.66], [8.43, 6.15, 3.08], [0.95, 0.35, 1.0], [3.72, 6.63, 1.01], [7.28, 9.76, 6.9], [1.58, 6.84, 10.21], [10.89, 1.35, 9.38], [9.35, 5.47, 5.6], [8.21, 6.04, 8.53], [6.49, 7.45, 1.62], [2.62, 9.53, 6.32], [3.55, 0.77, 2.06], [8.14, 3.13, 6.28], [1.14, 9.6, 8.74], [10.8, 4.21, 1.99], [10.03, 6.79, 0.95], [10.83, 9.35, 0.06], [1.88, 3.29, 8.17], [4.91, 2.83, 1.17], [5.13, 2.57, 7.67], [7.7, 1.13, 8.53], [9.71, 10.0, 2.45], [5.11, 8.6, 10.55], [2.21, 6.04, 3.24], [2.01, 2.62, 0.75], [3.3, 3.38, 3.48], [5.68, 5.05, 7.22], [5.65, 7.61, 7.29], [5.58, 10.02, 4.62], [9.66, 10.05, 8.5], [1.85, 0.76, 7.19], [6.61, 6.72, 4.81], [3.34, 5.68, 8.34], [8.48, 0.31, 4.29], [3.89, 3.11, 9.78], [2.56, 0.43, 9.84], [7.68, 4.25, 1.35], [6.4, 3.47, 4.19], [0.9, 10.14, 3.74], [7.38, 3.73, 8.9], [6.71, 1.14, 5.85], [10.82, 1.98, 6.18], [10.38, 7.85, 4.17], [5.72, 5.87, 10.12], [6.94, 9.5, 9.43], [10.17, 7.5, 9.22], [3.39, 3.79, 6.09], [5.6, 10.07, 1.96], [1.15, 7.31, 7.34], [1.39, 8.19, 1.58], [5.48, 5.23, 2.64], [0.9, 4.4, 5.15], [9.25, 7.77, 6.63], [5.11, 0.57, 10.66], [7.18, 1.75, 2.65], [8.16, 8.9, 4.57], [9.69, 1.71, 1.41], [10.85, 9.91, 6.03], [3.57, 8.63, 3.16], [3.86, 6.22, 5.27], [7.82, 10.86, 0.58], [1.0, 1.95, 3.26], [9.71, 4.48, 10.53], [3.13, 0.54, 4.53], [9.33, 3.02, 4.09], [4.67, 10.47, 8.03], [10.2, 3.82, 7.8]], "Ta": [[3.63, 1.81, 0.08], [3.66, 3.83, 7.95], [10.56, 8.47, 7.66], [2.65, 4.76, 4.61], [6.26, 3.47, 2.24], [10.06, 3.74, 5.65]], "Ti": [[8.9, 7.07, 4.86], [6.86, 2.27, 7.41], [7.68, 2.26, 4.6], [8.54, 0.56, 2.06], [6.14, 10.22, 0.24], [2.81, 10.32, 8.11], [0.57, 2.12, 7.84], [0.69, 10.85, 10.09], [1.62, 10.69, 5.56], [0.4, 2.49, 1.64], [0.52, 9.83, 1.92], [9.98, 9.62, 4.35], [9.43, 5.12, 1.31], [5.3, 8.89, 8.53], [4.4, 10.22, 3.28]]}}, "density": {"method": "The volume that VASP's r²SCAN+rVV10 gave after the learned potential's quench.", "known_error": "It was 4% from the measured density (root mean square) in 45 oxide glasses and dense films.", "g_per_cm3": 4.63}, "thermal_conductivity": {"method": "Calculated by the harmonic theory of Allen and Feldman, in r²SCAN+rVV10 without spin, by our plane-wave PAW DFT code. That relaxed the cell's atoms again at its volume, to 0.003 eV/Å, and found its force constants by perturbation theory, at 500 eV and Γ. They were interpolated to 4×4×4 wavevectors, with the long-ranged forces of the Born charges. A mode's diffusivity sums its couplings to the others by the heat flux, and we gave that sum's delta function a Gaussian's standard deviation of 1.2 meV, which is four spacings of the lower half of the modes. The modes have Bose–Einstein statistics, and the structure is frozen at every temperature. Anharmonicity, the long free paths of sound waves, any electrons' heat and a film's interfaces are left out.", "known_error": "It usually reads low, and it failed its check on films. For about 55 bulk oxide glasses at room temperature, it gave a median 0.8 of the measured value, and 0.65 to 1.1 for eight in ten. About a quarter of those were measured as diffusivities, which we multiplied by our own heat capacities. For 19 oxide and nitride films the median was 0.8 too, but that range was 0.5 to 1.6, and it predicted the changes between one laboratory's films no better than assuming none. In–Zn and In–Ga–Zn oxides read 0.45 to 0.75, and no oxide of Hf or Zr could be checked. Other temperatures are nearly unchecked, and the cold values can be much lower still, as Si₃N₄'s was at 100 K.", "at_300_k_w_per_m_k": 0.792, "along_x_y_and_z_at_300_k_w_per_m_k": [0.775, 0.771, 0.829], "by_temperature_w_per_m_k": {"100 K": 0.407, "150 K": 0.554, "200 K": 0.658, "250 K": 0.735, "300 K": 0.792, "400 K": 0.868, "500 K": 0.913, "600 K": 0.942}}, "dielectric_response": {"method": "Perturbation theory in r²SCAN+rVV10 by our DFT code, on a shifted 2×2×2 mesh, with the ions' part from the harmonic modes at Γ. One soft mode can dominate that part in a cell.", "known_error": "These weren't themselves checked against measurements. In 356 oxide cells both constants were a median 2% above those of a method in VASP, whose static constant erred by about 25% against measured oxides. That one was 1.6 to 1.8 times too high for five of nine films with much La or Zr, and only 0.4 to 0.6 of the four highest measured constants, those of Nb₂O₅, SrTa₂O₆, LaLuO₃ and a bismuth borate.", "electronic_dielectric_constant": 4.06, "static_dielectric_constant": 16.0, "mean_born_charges_e": {"Ge": 3.78, "O": -2.26, "Ta": 6.46, "Ti": 4.74}}, "run_times": ["r²SCAN+rVV10 relaxation, perturbation theory with a field and Allen–Feldman sums in our DFT code (99 atoms): 730 s on 16 vCPUs (AMD EPYC)."]}